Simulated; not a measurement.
{"formula": "CdC2O4", "space_group": "P2_1/c", "property": "spin–orbit splittings at the band edges", "method": {"name": "r²SCAN with spin–orbit coupling", "program": "dft", "known_error": "In our tests on 11 semiconductors with no atom heavier than tellurium, r²SCAN's split-off energies were typically 5% under the measured ones (in Carrier and Wei, arXiv:cond-mat/0403409), while its gaps are usually too narrow, and its spin splittings have had only one test against measurement (Sakano et al., arXiv:1205.3005)."}, "notes": ["The bands, and so the gap, were made self-consistent with spin–orbit coupling, with no atom moved.", "The crystal has an inversion, which with time reversal keeps every level twofold, so no band's spins are split.", "Coordinates of k are in the reciprocal axes of the conventional cell.", "The remaining notes are on the crystal's structure and ground state.", "The gap in r²SCAN is typically 20 to 30% too narrow, by our tests."], "values": {"r²SCAN_gap_without_the_coupling_eV": 3.83, "r²SCAN_gap_with_the_coupling_eV": 3.82, "valence_top_at": "near k = (0.33, 0.33, −0.33)", "conduction_bottom_at": "zone-boundary point k = (0.5, 0, 0)", "valence_spin_splitting_meV": 0, "valence_spin_splitting_coefficient_α_eV_Å": 0, "conduction_spin_splitting_meV": 0, "conduction_spin_splitting_coefficient_α_eV_Å": 0}, "structure": {"cell": {"a": 5.829, "b": 5.295, "c": 6.356, "beta": 122.77}, "sites": [["Cd", "2a", 0, 0, 0], ["C", "4e", 0.4552, 0.1209, 0.5382], ["O", "4e", 0.2121, 0.1941, 0.3909], ["O", "4e", 0.3741, 0.7284, 0.7625]], "relaxed_in": "r²SCAN", "starting_structure": "a measured one from the Crystallography Open Database"}, "ground_state": {"method": "r²SCAN", "program": "dft", "energy_above_hull_meV_per_atom": 86, "magnetic_order": "none"}, "notes_on_the_results": {"notes": ["Without the coupling, neither edge is a threefold level that lies clear of the other bands, so no split-off energy is given."]}, "run_times": {"this_property": ["r²SCAN+SOC single point with band energies (14 atoms, 64 k-points, with a search for the band edges over many further k-points): 13 s on 16 vCPUs (AMD EPYC)."]}}